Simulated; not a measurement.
{"formula": "Ni2S3", "space_group": "R-3", "property": "electric field gradients and quadrupole couplings", "method": {"name": "r²SCAN", "program": "our DFT code", "known_error": "In our tests on 74 crystals, none a known magnet or with a U, 83 quadrupole couplings lay typically 10% from the measured ones, but small ones can be far off, and in four salts with nearly degenerate d orbitals Fe's Mössbauer splittings were mostly 1.6 to 3 times too large."}, "notes": ["The gradients are for atoms at rest. Vzz is the tensor's principal value of largest size. A coupling is the size of eQVzz/h, for the isotope's tabulated quadrupole moment Q (Stone, IAEA, INDC(NDS)-0833, 2021). A site's number counts its element's sites in the structure's order.", "The gradients are those of the magnetic state, whose order, uneven filling of the orbitals or slight distortion can give a site a gradient or an asymmetry that the structure's symmetry forbids. Where it makes a site's atoms differ, the largest is given. An NQR line leaves out the hyperfine field of that order, which would split it.", "The remaining notes are on the crystal's structure and ground state.", "Without a U, r²SCAN can turn an insulating sulfide or selenide with moments into a metal, as r²SCAN did GaV₄S₈ in our tests, though most such metals had no gap in HSE06 either.", "r²SCAN can give a metal moments that are too large, or that the real one lacks, and can choose the wrong order."], "caution": "Some of these results are doubtful; see the notes after them.", "structure": {"cell": {"a": 5.828, "c": 15.991}, "sites": [["Ni", "3a", 0, 0, 0], ["Ni", "3b", 0, 0, 0.5], ["Ni", "6c", 0, 0, 0.1741], ["S", "18f", 0.0007, 0.3191, 0.091]], "relaxed_in": "r²SCAN", "starting_structure": "a calculated one from the Alexandria database"}, "values": {"sites": {"Ni1": {"Vzz_1e21_V_per_m2": -1.84, "asymmetry": 0.0, "isotope": "61Ni", "quadrupole_coupling_size_MHz": 7.19, "highest_NQR_line_MHz": 3.59}, "Ni2": {"Vzz_1e21_V_per_m2": 0.7, "asymmetry": 0.0, "isotope": "61Ni", "quadrupole_coupling_size_MHz": 2.75, "highest_NQR_line_MHz": 1.38}, "Ni3": {"Vzz_1e21_V_per_m2": 1.19, "asymmetry": 0.0, "isotope": "61Ni", "quadrupole_coupling_size_MHz": 4.68, "highest_NQR_line_MHz": 2.34}, "S": {"Vzz_1e21_V_per_m2": -4.13, "asymmetry": 0.47, "Vzz_axis": "at 73° to its shortest bond (to Ni)", "isotope": "33S", "quadrupole_coupling_size_MHz": 6.93, "highest_NQR_line_MHz": 3.59}}}, "ground_state": {"method": "r²SCAN", "program": "our DFT code", "energy_above_hull_meV_per_atom": 90, "magnetic_order": "ferrimagnetic"}, "notes_on_the_results": {"notes": ["By Löwdin's projections, S's p orbital along the axis of Vzz holds 1.58 electrons, and the two across it 1.49 each on average. These counts move charge from anions to cations, so they compare only between sites with like neighbours, and to about 0.03 electron. In our tests an imbalance of under 0.2 electron followed the gradient poorly.", "The gradient at Ni1, Ni2 and Ni3 is less sure than the known error says. In our repeats of gradients over 0.3 × 10²¹ V/m² that passed our other checks, our DFT code's and VASP's sizes differed by over a quarter at 17 of 48 sites of Ni and 12 of 44 of Ir, against 4% of all others.", "At Ni1, Ni2 and Ni3, a coarser mesh of k-points may change the gradient by up to a quarter, or by 0.04 × 10²¹ V/m² where it is small."]}, "run_times": {"this_property": ["Our DFT code, r²SCAN single point with electric field gradients, 2 runs (10 atoms, spin-polarised): 61 s (11×11×11 k-mesh) and 3.9 min (14×14×14 k-mesh) on 16 vCPUs (Intel Xeon).", "Our DFT code, r²SCAN single point (10 atoms, 9×9×9 k-mesh, spin-polarised): 49 s on 16 vCPUs (Intel Xeon).", "Together these used 91 vCPU-minutes."]}}